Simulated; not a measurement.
{"formula": "Fe2AlB2", "space_group": "P4/mbm", "property": "optical response and colour of a metal", "method": {"name": "r²SCAN", "program": "dft", "known_error": "In our tests on 21 metals, its reflectance near 633 nm missed the measured one by 4 percentage points in the median, but by 19 to 28 in copper, TiN and AuAl₂, and in an earlier test by 38 in VN."}, "notes": ["The spectrum is that of independent particles, without local fields or spin–orbit coupling. The free electrons' damping isn't calculated, but taken as 0.1 eV. The transitions between bands are smeared by 0.1 eV, and their lifetimes, which would smooth peaks and dips, are left out.", "A reflectance is a flat surface's at normal incidence, and the colour is that of its mirror reflection in daylight. They and ε are means over polarisations. The film is free-standing and has that mean ε, and the sunlight is AM1.5G. The sphere is far smaller than the wavelength, and a value for a range is a mean over photon energy.", "These are the figures of the magnetic order that is given, and can change much with that order. The plasma energy and colour can be far off if the moments are false.", "The lowest plasmon is taken as the first energy at which ε₁ rises through zero with an ε₂ under 2, or under 5 if that zero is sharp. The strongest peak of energy loss can lie far higher. Over 8 eV ε₁ often grazes zero, so the plasmon can be many eV wide, and another zero could have counted. Its energy hasn't been tested against measurement.", "The remaining notes are on the crystal's structure and ground state.", "r²SCAN puts the magnetic metals Cr, Fe and Co too low in energy beside many of their compounds, so one that has been made can seem unstable, most of all where that element is among its competing phases.", "r²SCAN can give a metal moments that are too large, or that the real one lacks, and can choose the wrong order."], "caution": "The crystal's structure or ground state is in some doubt; see the notes after the results.", "values": {"unscreened_plasma_energy_of_free_electrons_eV": 2.57, "least_unscreened_plasma_energy_over_polarisations_eV": 2.3, "polarisation_of_plasmon_and_onset": "along c", "lowest_plasmon_eV": 23.82, "interband_onset_eV": null, "reflectance_percent": {"450 nm": 45, "550 nm": 46, "633 nm": 53, "650 nm": 53}, "permittivity_at_633_nm": {"ε1": 4.5, "ε2": 21}, "interband_ε2": {"0.5 eV": 22, "0.75 eV": 20, "1 eV": 21, "1.25 eV": 17, "1.5 eV": 20, "2 eV": 19, "3 eV": 15, "5 eV": 11}, "colour_CIELAB": {"L*": 74, "a*": 4, "b*": 2, "C*": 5}, "sunlight_absorbed_by_an_opaque_piece_percent": 51, "daylight_through_a_10_nm_film_percent": 27, "width_of_hyperbolic_range_eV": 0.0, "absorption_of_a_small_sphere_in_water_um2_per_um3": {"400 to 700 nm": 13, "700 to 1350 nm": 3.9}, "mean_interband_ε2_from_800_to_2500_nm": 19}, "structure": {"cell": {"a": 5.546, "c": 2.861}, "sites": [["Fe", "4g", 0.1736, 0.6736, 0], ["Al", "2b", 0, 0, 0.5], ["B", "4h", 0.3875, 0.8875, 0.5]], "relaxed_in": "r²SCAN", "starting_structure": "a calculated one from the Alexandria database"}, "ground_state": {"method": "r²SCAN", "program": "dft", "energy_above_hull_meV_per_atom": 23, "magnetic_order": "ferromagnetic"}, "notes_on_the_results": {"notes": ["The DFT code found the electrons' ground state again for the spectrum, with its own PAW datasets, at the structure that an earlier build had relaxed. The spectrum's ε₁ includes, at each photon energy, the part from the empty bands above those that are summed, and from the atoms' cores where their datasets allow that.", "The free electrons' plasma energy is 2.57 eV (2.3 across c and 3.0 along c). The plasmon is given for light polarised along c, where the crystal conducts best. That polarisation's ε₁ first rises through zero at 0.69 eV, but with an ε₂ of 25 that is too damped to count as a plasmon. The lowest zero that is sharp, or has little loss, is the plasmon at 23.82 eV.", "Up to 8 eV, the mean ε₂ of the transitions between bands has local peaks of 27 at 1.7 eV, 14 at 4.3 eV and 13 at 7.4 eV. For light polarised along c, the ε₂ of the transitions between bands is already over 1 at 0.3 eV, the lowest energy that is looked at, so no onset is given. A clear window, in which it stays under 1 just above the plasmon, is looked for only where the plasmon lies under 5 eV.", "At 633 nm, by axis, ε is −0.28 + 23i across c and 14 + 16i along c. Depending on the polarisation, it reflects 56% across c and 46% along c, a contrast of 10 points.", "The absorption of a small sphere of it in water has no strong, clear peak between 0.5 and 5 eV, but rises to 36 μm² per μm³ by 5 eV. The sphere's plasmon needs ε₁ near −3.5 and a small ε₂.", "From 4.31 eV to 4.74 eV, ε₁ is negative for one polarisation and positive for another, and that is the widest of several such stretches. But to count as hyperbolic it has to be larger in size than ε₂ in both, and no such range is 0.05 eV wide. Within that stretch it comes nearest at 4.48 eV, where ε is 6.0 + 9.7i across c and −5.4 + 12i along c.", "The remaining notes are on the crystal's structure and ground state.", "The crystal lies 23 meV per atom above another structure of this formula, one from our own calculations in space group Pbam.", "Another structure of this formula, a measured one (COD 1530233) in space group Cmmm, lies 18 meV per atom below the crystal."]}, "run_times": {"this_property": ["r²SCAN single point with independent-particle optics (10 atoms, 1,176 k-points, 52 empty bands, k·p interpolation between 588 of the k-points, spin-polarised): 1.9 min on 16 vCPUs (Intel Xeon)."]}}